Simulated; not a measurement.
{"formula": "La2Pd9Ga", "space_group": "Cmmm", "property": "electric field gradients and quadrupole couplings", "method": {"name": "r²SCAN", "program": "our DFT code", "known_error": "In our tests on 74 crystals, 83 quadrupole couplings of various elements lay typically 10% from the measured ones, and within 25% four times in five, though small ones can be far off."}, "notes": ["The gradients are for atoms at rest. Vzz is the tensor's principal value of largest size. A coupling is the size of eQVzz/h, for the isotope's tabulated quadrupole moment Q (Stone, IAEA, INDC(NDS)-0833, 2021). A site's number counts its element's sites in the structure's order."], "caution": "Some of these results are doubtful; see the notes after them.", "values": {"sites": {"La": {"Vzz_1e21_V_per_m2": 11.1, "asymmetry": 0.07, "isotope": "139La", "quadrupole_coupling_size_MHz": 55.5, "highest_NQR_line_MHz": 11.9}, "Pd1": {"Vzz_1e21_V_per_m2": -7.29, "asymmetry": 0.86, "isotope": "105Pd", "quadrupole_coupling_size_MHz": 116, "highest_NQR_line_MHz": 31.5}, "Pd2": {"Vzz_1e21_V_per_m2": 9.25, "asymmetry": 0.96, "isotope": "105Pd", "quadrupole_coupling_size_MHz": 148, "highest_NQR_line_MHz": 39.3}, "Pd3": {"Vzz_1e21_V_per_m2": 9.08, "asymmetry": 0.43, "isotope": "105Pd", "quadrupole_coupling_size_MHz": 145, "highest_NQR_line_MHz": 42.0}, "Pd4": {"Vzz_1e21_V_per_m2": -7.92, "asymmetry": 0.06, "isotope": "105Pd", "quadrupole_coupling_size_MHz": 126, "highest_NQR_line_MHz": 37.9}, "Ga": {"Vzz_1e21_V_per_m2": 8.97, "asymmetry": 0.64, "Vzz_axis": "along a", "isotope": "69Ga", "quadrupole_coupling_size_MHz": 37.1, "highest_NQR_line_MHz": 19.8}}}, "structure": {"cell": {"a": 5.474, "b": 8.981, "c": 8.952}, "sites": [["La", "4k", 0, 0, 0.2346], ["Pd", "2b", 0.5, 0, 0], ["Pd", "4e", 0.25, 0.25, 0], ["Pd", "4f", 0.25, 0.25, 0.5], ["Pd", "8n", 0, 0.339, 0.2545], ["Ga", "2c", 0.5, 0, 0.5]], "relaxed_in": "r²SCAN", "starting_structure": "a guess, made by putting other elements into another crystal's structure, and relaxing or resizing it with learned potentials"}, "ground_state": {"method": "r²SCAN", "program": "our DFT code", "energy_above_hull_meV_per_atom": 6, "magnetic_order": "none"}, "notes_on_the_results": {"notes": ["By Löwdin's projections, Ga's p orbital along the axis of Vzz holds 0.63 electrons, and the two across it 0.81 each on average. These counts move charge from anions to cations, so they compare only between sites with like neighbours, and to about 0.03 electron. In our tests an imbalance of under 0.2 electron followed the gradient poorly.", "The gradient at Pd1, Pd2, Pd3 and Pd4 is what is left of large parts that cancel. In our repeats of gradients over 0.3 × 10²¹ V/m² that passed our other checks, our DFT code's and VASP's sizes differed by over a quarter at 3 of 36 sites of Pd and 12 of 55 of Pt.", "At La, Pd1, Pd2, Pd3 and Pd4, a coarser mesh of k-points may change the gradient by up to a quarter, or by 0.04 × 10²¹ V/m² where it is small.", "Where the asymmetry is near 1, Vzz's sign and axis say little."]}, "run_times": {"this_property": ["Our DFT code, r²SCAN single point with electric field gradients (12 atoms, 864 k-points): 20 s on 16 vCPUs (AMD EPYC).", "Our DFT code, r²SCAN single point with electric field gradients (12 atoms, 384 k-points): 41 s on 4 vCPUs (AMD EPYC).", "Our DFT code, r²SCAN single point (12 atoms, 384 k-points): 45 s on 4 vCPUs (AMD EPYC).", "Together these used 11 vCPU-minutes."]}}